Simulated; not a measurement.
{"formula": "Ba3YTi2O9", "space_group": "P-3m1", "property": "magnetocrystalline anisotropy and orbital moments", "method": {"name": "r²SCAN with spin–orbit coupling, by second variation with a local stand-in for r²SCAN's exchange–correlation kernel in the spins' response", "program": "dft", "known_error": "On 20 ferromagnetic metals in our tests, given their measured structures and orders, it had the measured easy direction for 15 and the anisotropy constant within a factor of two for 10, but another order can reverse its sign."}, "notes": ["These values belong to the calculated collinear order, which may well not be the real one, and another order would have others.", "The finest k-mesh has 1,920 points, with 122 empty bands and a smearing of 0.1 eV.", "An element's sites are numbered as they come in the structure.", "The remaining notes are on the crystal's structure and ground state.", "r²SCAN can give a metal moments that are too large, or that the real one lacks, and can choose the wrong order."], "caution": "The crystal's structure or ground state is in some doubt; see the notes after the results.", "values": {"anisotropy_constant_MJ_per_m3": null}, "structure": {"cell": {"a": 5.834, "c": 7.204}, "sites": [["Ba", "1a", 0, 0, 0], ["Ba", "2d", "1/3", "2/3", 0.32], ["Y", "1b", 0, 0, 0.5], ["Ti", "2d", "1/3", "2/3", 0.828], ["O", "3e", 0.5, 0, 0], ["O", "6i", 0.1767, 0.8233, 0.6842]], "relaxed_in": "r²SCAN", "starting_structure": "a calculated one from the Alexandria database"}, "ground_state": {"method": "r²SCAN", "program": "dft", "energy_above_hull_meV_per_atom": 44, "magnetic_order": "ferromagnetic", "kind_of_order_is_decided_in_this_method": false}, "notes_on_the_results": {"notes": ["None of the figures below is given as a value, since it is an oxide or a halide that comes out as a metal, which is often false and then spoils the anisotropy.", "Spin–orbit coupling is added to the collinear state by second variation. In r²SCAN the spin moments within atomic spheres are O1 0.23, O2 0.06 μB. The net spin moment gives μ₀M = 0.05 T.", "The easy axis comes out as c. Spins at right angles to it, along a, cost 0.0229 meV per magnetic atom more, so K = 0.052 MJ/m³, to within about 0.009 from the k-points and their smearing.", "Orbital moments within atomic spheres, in second variation, with the spins along c and then along a, and positive where parallel to the atom's spin: O1 0.006 and 0.004 μB.", "The remaining notes are on the crystal's structure and ground state.", "The magnetic order is undecided, since the lowest states are too close to rank with confidence.", "The ground state's Fermi level lies about 0.2 eV below a gap of about 2.9 eV, with 1 hole between them for every 15 atoms. The crystal's carriers and moments are those of holes in its anions' p bands. A functional without exact exchange spreads such holes too far, and so can a hybrid on the same symmetric structure. A real crystal would probably trap them, on single anions or in bonds between two, and not be a magnetic metal."]}, "run_times": {"this_property": ["r²SCAN single point with force-theorem magnetic anisotropy, 2 runs (15 atoms, 240 k-points, spin-polarised): 37 s and 2.0 min (1,920-point k-mesh for the non-self-consistent bands) on 16 vCPUs (AMD EPYC).", "pymatgen, Ewald sums of magnetic dipoles: 2 s on 4 vCPUs (AMD EPYC).", "Together these used 42 vCPU-minutes."]}}